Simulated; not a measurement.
{"film": "amorphous In–Ga oxide (In:Ga = 1:2)", "defect": "one added H", "series": "Added H atoms in amorphous In–Ga oxide (In:Ga = 1:2), from site to site", "method": "Plane-wave PAW DFT in our DFT code, at the one k-point (¼, ¼, ¼) and at the film's own fixed lattice. r²SCAN found the structures, with the middle of a smooth cutoff at 330 eV in the searches and then at 540 eV. HSE06, DD-PBE0 and HISS are single points at those structures, at 510 eV. DD-PBE0 has 1/ε∞ = 0.284 of exact exchange, by the film's calculated ε∞, and HISS is a double range-separated hybrid. An even number of electrons was relaxed without spin, and then tested for a lower magnetic state in r²SCAN, but in the hybrids only at saddles with a narrow gap. \"HSE06, relaxed\" is no single point, but has each structure converged again in HSE06. At each charge DFT relaxed starting structures about the site, and for a full shell that stayed there a learned potential proposed more. The lowest form at the site was taken, which needn't be the lowest in the cell. Where hops were searched, it then settled, step by step, into any lower minimum that it reaches with its electrons kept, either over less than 0.2 eV or, if that minimum is no hop away, by a way no higher than its lowest hop. Values are for the settled form unless they say otherwise. H was searched throughout one sphere, of radius 3.5 Å about an O, so its forms lie at different places. At +1 it's a hydroxyl. At −1 it was searched as H⁻ on metal, and separately as a hydroxyl beside two electrons that metals trap within 4.2 Å of the H, and a level takes the lower of those in each method unless it says otherwise. That second search mostly began by drawing two metals together as the O between them made way. It had no learned potential, hops or settling, so how fast its form arises is unknown, and charge 0 wasn't started from it. A formation energy has the Fermi level at the conduction edge, counts O from ½O₂ and H from ½H₂ at rest, and has Kumagai and Oba's correction for a charge's images. A level (q/q′) is the Fermi level at which those charges tie. Levels are counted from the same method's conduction edge in the perfect cell, with its atoms at rest, so a negative one is in the gap and a positive one in the band. That edge is at Γ, from a 2×2×2 mesh. Electrons that spread over more than a quarter of the atoms are the band's, and give no value. Atoms' shares and charges, lengths and harmonic wavenumbers are r²SCAN's. A free energy adds the ideal gas and three modes for each atom that comes or goes, and no other change in the film's vibrations or edges. To see whether the glass itself had relaxed, each full shell's form was undone, with any missing O put back in the best of up to 25 holes. A form one hop away wasn't, and may include such a gain. It's the end of one of the lowest few hops, and others may end lower. In, Ga and Zn count as bonded to O within 2.65, 2.35 and 2.5 Å, and to H within 2.45, 2.2 and 2.25. A bond to O is broken or made if it passes that by 0.15 Å on both sides. Coordinates are in Å from the O, the vacant site, the H or the middle of two H.", "film's_making": "The film is modelled by 8 cubic, periodic and stoichiometric cells of 180 atoms, with no surface and no hydrogen of their own. A learned potential cooled each from a melt, at 10 K/ps from 1,900 to 700 K, at no pressure. r²SCAN relaxed the cells to zero pressure, though a cube keeps a shear stress of about 1 GPa, and aged them: it put a vacancy (neutral, and +2) or a proton at each O, or a hydride beside each metal atom, relaxed, undid that and relaxed again, and kept any form that was over 0.04 eV lower with no O–O or metal–metal bond. A wider search can still find lower ones. A sputtered or ALD film isn't made so, and its structure may differ.", "known_errors": "At 34 sites r²SCAN's search was repeated with twice the effort and another seed. Of their 60 forms, 49 kept their energy within 0.05 eV. Seven came out lower, by up to 0.4 eV (about 30% of r²SCAN's gap), and four higher, by up to 0.75. Forms in five compositions were relaxed again in cells eight times as large, in r²SCAN at the lower cutoff and with no new search. Some bare vacancies then gave their electrons to the band, and fell by 0.4 to 1.5 eV (30% of r²SCAN's gap or more), so the small cell can hold forms that a film wouldn't. They were all three neutral ones whose filled level lay within 0.3 eV of the conduction edge, three of 13 from there to 0.7, and seven of nine at +1 within 0.6, but none of 13 deeper forms. With electrons kept at the defect, 39 levels moved by 0.05 eV (root mean square; 4% of that gap), and 81 formation energies by 0.06, but 20 others, in which more than five atoms move over 0.5 Å, by 0.18 (15%). At the same structures, 16 r²SCAN levels differed in VASP by 0.04 eV, and 40 formation energies by 0.07 (root mean squares; 3 and 5% of the gap). From each method's conduction edge, 29 levels lay on average 0.57 eV higher in r²SCAN than in the RPA with G₀W₀'s edge, and 0.40 higher in HSE06 (19 and 14% of G₀W₀'s gap). DD-PBE0's and HISS's differed from the RPA's by 2 and 5% of it (root mean squares), though their gaps are 17% wider. Those tests were made before the hydroxyl was searched at −1. With about twice the starts its energy stayed within 0.05 eV at 17 of 24 sites, fell at six, by up to 0.3 eV (about 25% of r²SCAN's gap), and rose at one, by 0.4. A site then also starts from the whole cell's other minima, which lowered about one in eight, by a median of 0.3 eV and up to 1.2. Others may be missed by as much. In cells eight times as large, 20 forms with two electrons trapped beside one H were relaxed again too. Five of the nine whose filled level lay over r²SCAN's conduction edge or within 0.3 eV of it gave them to the band, but none of 11 deeper ones. With their electrons kept, their levels moved by 0.05 eV (root mean square; 3% of r²SCAN's gap). With the hydroxyl, 13 r²SCAN levels differed in VASP by 0.02 eV (2% of the gap), and 11 lay on average 0.57 eV over the RPA's, HSE06's 0.36 over, DD-PBE0's 0.04 under and HISS's 0.06 over (19, 12, 1 and 2% of G₀W₀'s gap). The correction for images puts its whole charge at the H, which by a model of two point charges lowers its level by about 0.02 eV.", "lab_check": "We found no measured thermodynamic level or formation energy of this defect in an amorphous film, so those and their trends with composition are unchecked. r²SCAN and HSE06 make H a shallow donor in crystalline ZnO, In₂O₃ and β-Ga₂O₃, as H or muonium is observed to be, while DD-PBE0 and HISS put its (+1/−1) level 0.3 eV under β-Ga₂O₃'s conduction edge. In dense amorphous InGaZnO₄ each method makes the lowest H⁺ stabler than the lowest H⁻ up to the conduction edge, in all eight cells, and in HSE06 no neutral atom was stable at any of 58 sites, as measured carriers and muons imply. A hydroxyl beside two trapped electrons, which was searched after that check, is stabler than the cell's lowest H⁺ at the edge in one of them in DD-PBE0 and HISS, and in none in r²SCAN or HSE06. With no bar set, H⁻'s filled level there (at the 50 or so sites where it stood out from the valence band) was on average 27% shallower in HSE06 than a measured state that grows with H but may be OH's, and 3 to 6% deeper in HISS and DD-PBE0. Five of hydrogen's harmonic wavenumbers in crystalline ZnO and In₂O₃ were 5.3% from measured ones in r²SCAN (root mean square, with the stretches' anharmonicity taken out), which just misses our bar of 5%. HSE06's gap of amorphous InGaZnO₄ is 21% under measured ones, and DD-PBE0's and HISS's are 8 to 9% over.", "cell": {"atoms": "In24 Ga48 O108", "side_Å": 13.07, "film's_density_g/cm³": 5.82}, "site": "cell 6, site 135, an O that was chosen at random, apart from its cell's others", "cell's_gap_eV": {"r²SCAN": 1.98, "HSE06": 3.03, "DD-PBE0": 4.06, "HISS": 4.0, "HSE06, relaxed": 3.09}, "calculated_static_permittivity_in_the_correction": 12.8, "charges": [{"charge": "+1", "starting_structures": "55, of which 13 went to another place or bonding", "hydrogen_is": "a hydroxyl", "hydrogen": [{"nearest_O_Å": 1.003, "next_O_Å": 1.59, "between_those_O_Å": 2.58, "nearest_O's_metals": "Ga at 1.85 Å (4 O), In at 2.20 Å (6 O)", "Bader_charge_e": 0.63}], "from_the_chosen_site_Å": 1.58, "film's_change": {"furthest_move": "O by 1.08 Å", "move_over_0.5_Å": "1 O and 2 Ga", "bonds_broken": "1 In–O and 3 Ga–O", "bonds_made": "1 In–O and 2 Ga–O"}, "atoms_within_3.5_Å_xyz": "H 0.00 0.00 0.00; O -0.39 0.56 0.73; O 0.60 -0.61 -1.34; Ga -0.92 -1.67 -1.42; Ga -1.03 -0.29 2.24; In 0.54 2.51 0.30; O -0.88 -2.55 0.23; Ga 2.10 -0.28 1.95; O 2.27 1.47 1.26; O -2.41 -0.57 -1.70; O 0.58 -0.87 2.87; O 0.96 2.44 -1.81; In 1.22 0.71 -2.94; In 2.59 -1.50 -1.32; O 2.82 -1.54 0.87; O -1.40 3.16 -0.23", "H's_wavenumbers_cm⁻¹": [2941, 1205, 895], "formation_energy_eV": {"r²SCAN": -0.83, "HSE06": -0.69, "DD-PBE0": -0.27, "HISS": -0.36, "HSE06, relaxed": -0.65}, "of_which_the_images'_correction_in_r²SCAN_eV": 0.07, "to_add_for_a_free_energy_eV": {"for its H, against 0.05 bar of H₂": {"100 °C": 0.43}}}, {"charge": "0", "searched_without": "any start from the hydroxyl beside trapped electrons, which with one electron may be a form too, and the lowest", "starting_structures": "2, of which 2 gave electrons to the conduction band", "no_form": "r²SCAN found none here, and the hybrids weren't tried."}, {"charge": "−1", "searched_as": "H⁻ on metal", "starting_structures": "45, of which 5 went to another place or bonding and 12 gave electrons to the conduction band", "hydrogen_is": "H on metal", "hydrogen": [{"nearest_O_Å": 2.376, "its_metals": "In at 1.77 Å (5 O)", "Bader_charge_e": -0.42}], "from_the_chosen_site_Å": 3.16, "film's_change": {"furthest_move": "O by 0.44 Å"}, "atoms_within_3.5_Å_xyz": "H 0.00 0.00 0.00; In 0.11 1.51 0.92; Ga 1.47 -1.56 -0.92; O -0.01 -2.37 -0.13; Ga -1.67 -1.77 -0.53; O 1.70 0.11 -1.83; O -0.68 2.29 -0.92; O 0.43 0.07 2.61; O 2.25 -1.31 0.72; O -2.40 -0.89 0.98; In 0.01 1.31 -2.65; O -1.89 1.43 1.97; O -1.92 -1.02 -2.20; In 0.91 -2.07 2.12; O 2.22 2.49 0.75; In -1.55 -0.45 3.06", "H's_wavenumbers_cm⁻¹": [1646, 776, 607], "highest_filled_Kohn–Sham_level_with_over_8%_on_H,_where_near_or_over_the_valence_edge_eV": {"r²SCAN": -1.12, "HSE06": -1.97, "DD-PBE0": -2.96, "HISS": -2.76, "HSE06, relaxed": -1.99}, "formation_energy_eV": {"r²SCAN": 1.31, "HSE06": 1.15, "DD-PBE0": 0.71, "HISS": 0.81, "HSE06, relaxed": 1.12}, "of_which_the_images'_correction_in_r²SCAN_eV": 0.11, "to_add_for_a_free_energy_eV": {"for its H, against 0.05 bar of H₂": {"100 °C": 0.3, "250 °C": 0.42}}}, {"charge": "−1", "searched_as": "a hydroxyl beside two trapped electrons", "starting_structures": "99, of which 50 gave electrons to the conduction band, 3 trapped their charge elsewhere in the film and 5 went to another place or bonding", "hydrogen_is": "a hydroxyl", "hydrogen": [{"nearest_O_Å": 0.999, "next_O_Å": 1.55, "between_those_O_Å": 2.5, "nearest_O's_metals": "Ga at 1.86 Å (4 O), Ga at 1.90 Å (4 O)", "Bader_charge_e": 0.64}], "trapped_electrons": {"of_the_highest_filled_level": "Ga with 3 O has 27% (and gains 0.81 e), In with 5 O has 13% (and gains 0.35 e)", "closest_of_those_metals": "Ga–In at 2.73 Å, against 3.79 in the perfect film"}, "from_the_chosen_site_Å": 0.48, "film's_change": {"furthest_move": "O by 1.37 Å", "move_over_0.5_Å": "2 O and 1 Ga", "bonds_broken": "1 In–O and 2 Ga–O"}, "atoms_within_3.5_Å_xyz": "H 0.00 0.00 0.00; O -0.69 -0.15 -0.71; O 1.27 -0.29 0.85; Ga 0.09 -1.43 -1.89; Ga -2.21 0.91 -0.62; Ga 0.41 -1.28 2.16; O -1.89 1.70 0.98; O -1.24 -2.07 1.49; O -0.34 2.62 -1.14; O 1.74 -0.76 -2.22; In 1.71 2.27 -0.70; O 0.12 -2.95 -0.83; O -0.77 0.03 3.07; Ga 3.08 -0.46 0.85; O 1.00 2.94 1.18; O -1.43 -1.12 -2.91", "H's_wavenumbers_cm⁻¹": [3014, 1119, 960], "trapped_electrons'_Kohn–Sham_level_eV": {"r²SCAN": -0.41, "HSE06": -0.98, "DD-PBE0": -1.89, "HISS": -1.51, "HSE06, relaxed": -1.12}, "formation_energy_eV": {"r²SCAN": 1.62, "HSE06": 1.34, "DD-PBE0": 0.9, "HISS": 0.99, "HSE06, relaxed": 1.29}, "of_which_the_images'_correction_in_r²SCAN_eV": 0.11, "to_add_for_a_free_energy_eV": {"for its H, against 0.05 bar of H₂": {"100 °C": 0.43}}, "relaxed_at_+1,_in_r²SCAN_at_the_lower_cutoff": {"over_the_form_given_at_+1_eV": 0.31, "film's_furthest_atom_from_its_first_place_Å": 1.11}}], "level_(+1/−1)_from_the_conduction_edge_eV": {"r²SCAN": 1.07, "HSE06": 0.92, "DD-PBE0": 0.49, "HISS": 0.58, "HSE06, relaxed": 0.88}, "that_level_with_each_form_at_−1_eV": {"searched as H⁻ on metal": {"r²SCAN": 1.07, "HSE06": 0.92, "DD-PBE0": 0.49, "HISS": 0.58, "HSE06, relaxed": 0.88}, "searched as a hydroxyl beside two trapped electrons": {"r²SCAN": 1.23, "HSE06": 1.01, "DD-PBE0": 0.59, "HISS": 0.67, "HSE06, relaxed": 0.97}}, "stable_charge_at_the_conduction_edge,_before_any_hop": {"r²SCAN": "+1", "HSE06": "+1", "DD-PBE0": "+1", "HISS": "+1", "HSE06, relaxed": "+1"}, "those_methods_agree_on_it": true, "notes": ["At charge +1, the film doesn't go back once the defect is undone, but in r²SCAN stays 0.28 eV over where it began."], "note_on_the_runs": "A run of rough relaxations has up to four, with the time of all and the steps of the longest.", "run_times": ["rough r²SCAN relaxations of a search, in our DFT code, 59 runs (180 to 181 atoms): 74 to 3,261 s each on 4 vCPUs (AMD EPYC, Intel Xeon).", "relaxations with a learned potential, and not DFT, 2 runs (181 atoms): 6 to 7 s each on one shared H100.", "r²SCAN relaxation and single point, in our DFT code, 5 runs (180 to 181 atoms): 217 to 651 s each on 8 vCPUs (AMD EPYC, Intel Xeon).", "single points in HSE06, DD-PBE0, HISS, with the search for lower states, in our DFT code, 3 runs (181 atoms): 49 to 54 s each on one H100.", "HSE06 relaxation and single point, in our DFT code, 4 runs (180 to 181 atoms): 26 to 46 s each on one H100.", "r²SCAN force constants by finite differences, in our DFT code, 3 runs (181 atoms): 392 to 1,194 s each on 8 vCPUs (AMD EPYC, Intel Xeon).", "the molecule H₂ in each method, in our DFT code (2 atoms): 43 s on one H200.", "single points in HSE06, DD-PBE0, HISS, with the search for lower states, in our DFT code (180 atoms): 1,153 s on 16 vCPUs (Intel Xeon).", "single points in r²SCAN, HSE06, DD-PBE0, HISS, with the search for lower states, in our DFT code (180 atoms): 3,346 s on 32 vCPUs (AMD EPYC).", "single points in HSE06, with the search for lower states, in our DFT code (180 atoms): 42 s on one H100."]}